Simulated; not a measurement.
{"material": "amorphous SiO₂/largely crystalline HfO₂ with an oxide layer of 50% Ca and 50% Sc", "family": "dipole layers between amorphous silica and largely crystalline hafnia", "design": {"dopant": "Sc", "codopant": "Ca", "share": 50}, "added_cations_1e14_per_cm2": {"Ca": 3.63, "Sc": 3.63}, "method": "Learned potentials made this structure. NEP89 quenched the two films, and PET-MAD relaxed them, and then, with every mass set to 25 u, melted the middle of the stack at 5000 K, held it at 3200 K for 4.5 ps, cooled it to 1400 K in 9 ps and then to 100 K, and relaxed it. r²SCAN at 500 eV (PAW, Γ point, dipole correction) then relaxed it for up to 12 steps, towards 0.12 eV/Å. Atoms tagged 0 stayed where the potentials put them, and those tagged 2 moved as one body. The undoped stacks' and crystalline oxides' values were calculated beforehand in the DFT code, with the same PAW files. A threshold shift is the vacuum step of a blank, which is the same stack with a layer of HfO₂, less this stack's.", "check_against_measurements": "This method missed its check: for six elements, differences between mean shifts were 0.32 V off, where 0.25 was allowed and predicting no change gives 0.44. That supports a large change's direction, and not its size. The other quantities are unchecked. No measured shift was compared for Ca. Measured with Sc alone, in other stacks: −0.05 V for a whole film of its oxide, with fixed charge taken out (Adachi et al., ECS Transactions 11(4), 157, 2007).", "limits": "There is no silicon channel, gate metal or fixed charge, and the layer was put at the interface by hand. The potentials have no explicit long-range electrostatics. PET-MAD's energies favour large dipoles more than r²SCAN's do, so it probably exaggerates differences between layers. The slab's free faces can set its gap. The melt's height is fixed by an assumed volume for each oxide, which the added thickness mostly repeats.", "note": "This is one small glass. Its step scatters from glass to glass by 0.6 to 1.2 V, depending on the layer, so only the mean of many is a prediction. A state's shares are as the DFT code divides it among the atoms, and another division would give other shares.", "zero_of_the_shifts": "The blank only adds HfO₂ to HfO₂, which should shift nothing, yet its vacuum step lies 0.26 ± 0.05 V from that of the stack with no layer, for an unknown cause. So the zero of these shifts is unsure by about that much, and those from the blank were mostly more negative than the measured ones.", "threshold_shift_of_all_cells_V": {"mean": -0.496, "standard_error": 0.076, "cells": 128, "mean_from_the_stack_with_no_layer": -0.231}, "r2SCAN": {"vacuum_step_hafnia_less_silica_eV": -2.057, "slab_gap_eV": 4.439, "highest_filled_state_shares": {"O": 0.94, "Si": 0.0, "Hf": 0.04, "Sc": 0.0, "Ca": 0.01}, "lowest_empty_state_shares": {"O": 0.39, "Si": 0.0, "Hf": 0.6, "Sc": 0.0, "Ca": 0.0}, "threshold_shift_V": 0.635, "largest_force_left_eV_per_angstrom": 0.07, "dopants": {"Ca": {"effective_coordination_number": 5.36, "oxygen_bond_angstrom": 2.403, "share_of_its_oxygens_on_Si": 0.48, "share_of_its_oxygens_on_Hf": 0.67}, "Sc": {"effective_coordination_number": 4.79, "oxygen_bond_angstrom": 2.063, "share_of_its_oxygens_on_Si": 0.67, "share_of_its_oxygens_on_Hf": 0.5}}, "Si_O_Si_bridges": 39, "oxygens_on_one_Si": 18, "O_O_bonds": 0}, "structure_from_the_learned_potentials": {"cell_angstrom": [10.5, 10.5, 29.0], "elements": "O O Si O O O O O O Si Si O Si Si Si O O O Si O O O Si O O O Si Si O O Si O O O Si O Si O O Si O O O O O Si O Si O Si Si O O Si Si Si O O O O O Si O O O O Si Si O O O O Hf Hf O Hf O O Hf O Hf O O Hf Hf O Hf O Hf O O O O O O Hf O O O O O Hf O Hf O O Hf Hf O O Hf O O O O O O O O O Hf O O O O Hf O O Hf Hf Hf O O Hf O Hf Hf O O O O O Hf O Sc Ca Ca O Ca O Sc Ca O O O O O Sc O Sc O O", "tags": "100001000111110101000100000111101001000111011101100111001001000100101010111212121111222121222211111122111121212122212122121122121111222222221122111111111111111111", "positions_angstrom": [[5.2, 4.282, 10.319], [2.27, 1.735, 8.566], [4.449, 5.534, 6.369], [8.019, 7.15, 5.376], [8.524, 3.012, 6.6], [0.506, 4.45, 10.663], [5.318, 6.712, 5.628], [0.569, 9.319, 8.816], [6.514, 10.289, 7.866], [2.862, 0.762, 9.761], [9.527, 7.94, 11.613], [5.938, 8.513, 9.965], [8.879, 10.055, 16.331], [0.288, 0.467, 11.516], [6.81, 8.898, 8.684], [7.491, 10.057, 15.492], [5.598, 1.404, 6.003], [8.336, 9.053, 9.292], [6.651, 0.181, 6.268], [6.735, 7.722, 7.574], [9.37, 0.597, 8.02], [1.779, 0.189, 10.898], [8.494, 4.187, 7.713], [1.124, 5.967, 8.492], [9.398, 8.479, 7.067], [2.342, 7.92, 7.345], [1.857, 1.486, 6.978], [9.82, 3.338, 10.374], [3.975, 1.455, 10.652], [8.582, 3.591, 11.443], [7.745, 3.163, 12.824], [7.057, 4.287, 8.414], [2.564, 6.145, 10.759], [2.818, 5.676, 6.275], [5.484, 4.293, 8.758], [2.477, 6.99, 13.128], [4.62, 2.615, 6.501], [8.17, 0.663, 5.831], [8.886, 5.684, 7.297], [6.298, 8.184, 11.523], [1.326, 8.73, 14.468], [4.944, 7.268, 11.961], [1.88, 10.378, 6.746], [6.359, 9.548, 12.375], [10.218, 1.768, 10.681], [1.048, 5.916, 10.127], [4.791, 5.529, 7.964], [1.042, 7.237, 13.893], [10.154, 7.369, 13.028], [1.972, 9.331, 7.98], [1.638, 6.504, 7.025], [6.323, 2.364, 12.554], [10.148, 0.412, 15.691], [3.569, 6.279, 12.088], [9.27, 1.555, 6.696], [6.573, 7.714, 5.954], [7.891, 7.622, 11.63], [0.367, 1.914, 6.42], [4.869, 4.063, 5.769], [3.593, 2.059, 13.324], [4.868, 2.918, 8.103], [9.285, 6.987, 6.415], [3.149, 9.836, 8.972], [7.571, 4.384, 13.866], [9.59, 3.572, 8.741], [6.321, 9.27, 5.482], [2.841, 2.359, 14.688], [9.541, 9.507, 8.323], [9.894, 9.565, 11.492], [3.066, 2.214, 6.181], [10.413, 7.05, 10.542], [0.346, 6.641, 6.023], [5.13, 4.378, 19.506], [8.438, 4.508, 19.527], [10.068, 5.929, 19.963], [3.181, 0.835, 22.087], [6.654, 0.14, 19.968], [8.431, 9.927, 21.608], [4.778, 9.804, 19.497], [6.68, 7.522, 23.621], [1.432, 9.669, 16.201], [3.584, 3.332, 15.784], [8.502, 5.727, 17.735], [5.285, 9.304, 16.195], [10.18, 6.083, 22.098], [3.177, 4.709, 23.572], [8.434, 3.418, 23.194], [3.338, 8.803, 16.453], [4.932, 8.67, 23.192], [8.005, 8.211, 18.605], [1.432, 7.199, 21.806], [4.929, 1.954, 21.801], [4.931, 7.201, 21.803], [3.179, 9.959, 23.555], [5.085, 8.036, 18.378], [8.518, 9.964, 19.529], [0.658, 0.844, 13.033], [9.91, 3.258, 16.124], [6.182, 7.391, 16.044], [0.654, 6.046, 14.975], [10.179, 7.521, 23.621], [3.181, 6.082, 22.098], [1.337, 0.487, 17.848], [1.566, 4.412, 19.404], [5.016, 0.156, 17.672], [1.57, 3.253, 17.659], [6.68, 6.085, 22.095], [1.726, 4.622, 16.125], [10.185, 2.268, 23.614], [3.394, 3.382, 19.42], [8.431, 8.673, 23.193], [5.421, 5.184, 17.693], [8.436, 4.677, 21.615], [1.435, 1.953, 21.796], [1.426, 9.924, 21.608], [6.818, 3.335, 19.42], [6.683, 9.965, 23.564], [3.212, 0.589, 19.916], [4.936, 9.926, 21.609], [10.186, 4.711, 23.572], [1.408, 9.825, 19.527], [3.181, 2.265, 23.621], [6.69, 5.912, 19.935], [3.171, 5.966, 16.349], [4.926, 4.675, 21.615], [4.93, 3.418, 23.196], [9.691, 8.65, 16.592], [6.681, 4.712, 23.566], [3.057, 7.203, 18.042], [6.641, 6.806, 17.928], [9.994, 7.266, 18.332], [3.042, 8.609, 19.615], [8.429, 7.202, 21.804], [10.183, 0.834, 22.088], [6.681, 2.271, 23.617], [1.431, 8.668, 23.192], [6.681, 0.836, 22.089], [3.183, 7.519, 23.624], [10.18, 9.963, 23.563], [8.432, 1.953, 21.801], [10.208, 8.654, 19.738], [3.134, 5.893, 19.718], [1.434, 3.417, 23.194], [1.431, 4.673, 21.613], [6.671, 0.437, 13.651], [2.987, 10.389, 13.115], [3.338, 1.788, 17.775], [1.474, 3.267, 14.489], [4.974, 5.232, 15.21], [10.186, 0.666, 19.972], [4.579, 3.07, 11.745], [8.956, 5.203, 15.355], [1.313, 8.309, 17.838], [10.078, 3.386, 19.257], [1.118, 5.782, 17.893], [8.505, 1.885, 13.573], [4.059, 4.909, 12.795], [10.296, 1.984, 14.463], [8.713, 0.436, 17.724], [10.335, 2.04, 17.756], [2.399, 0.904, 15.362], [4.99, 10.307, 14.547]]}, "structure_after_r2SCAN": {"cell_angstrom": [10.5, 10.5, 29.0], "elements": "O O Si O O O O O O Si Si O Si Si Si O O O Si O O O Si O O O Si Si O O Si O O O Si O Si O O Si O O O O O Si O Si O Si Si O O Si Si Si O O O O O Si O O O O Si Si O O O O Hf Hf O Hf O O Hf O Hf O O Hf Hf O Hf O Hf O O O O O O Hf O O O O O Hf O Hf O O Hf Hf O O Hf O O O O O O O O O Hf O O O O Hf O O Hf Hf Hf O O Hf O Hf Hf O O O O O Hf O Sc Ca Ca O Ca O Sc Ca O O O O O Sc O Sc O O", "tags": "100001000111110101000100000111101001000111011101100111001001000100101010111212121111222121222211111122111121212122212122121122121111222222221122111111111111111111", "positions_angstrom": [[5.191, 4.389, 10.302], [2.27, 1.735, 8.566], [4.449, 5.534, 6.369], [8.019, 7.15, 5.376], [8.524, 3.012, 6.6], [0.48, 4.541, 10.678], [5.318, 6.712, 5.628], [0.569, 9.319, 8.816], [6.514, 10.289, 7.866], [2.856, 0.763, 9.747], [9.487, 8.063, 11.542], [5.906, 8.549, 9.945], [8.858, 10.421, 16.109], [0.24, 0.59, 11.473], [6.81, 8.898, 8.684], [7.453, 10.382, 15.313], [5.598, 1.404, 6.003], [8.337, 9.047, 9.294], [6.651, 0.181, 6.268], [6.735, 7.722, 7.574], [9.37, 0.597, 8.02], [1.716, 0.259, 10.849], [8.494, 4.187, 7.713], [1.124, 5.967, 8.492], [9.398, 8.479, 7.067], [2.342, 7.92, 7.345], [1.857, 1.486, 6.978], [9.79, 3.441, 10.364], [3.969, 1.424, 10.67], [8.527, 3.785, 11.366], [7.653, 3.405, 12.726], [7.057, 4.287, 8.414], [2.533, 6.258, 10.729], [2.818, 5.676, 6.275], [5.484, 4.293, 8.758], [2.449, 7.157, 13.066], [4.62, 2.615, 6.501], [8.17, 0.663, 5.831], [8.886, 5.684, 7.297], [6.284, 8.285, 11.506], [1.336, 9.034, 14.266], [4.925, 7.402, 11.978], [1.88, 10.378, 6.746], [6.39, 9.68, 12.286], [10.139, 1.871, 10.656], [1.018, 5.998, 10.116], [4.791, 5.529, 7.964], [1.031, 7.516, 13.793], [10.124, 7.546, 12.966], [1.972, 9.331, 7.98], [1.638, 6.504, 7.025], [6.261, 2.567, 12.448], [10.124, 0.723, 15.434], [3.537, 6.427, 12.046], [9.27, 1.555, 6.696], [6.573, 7.714, 5.954], [7.867, 7.699, 11.604], [0.367, 1.914, 6.42], [4.869, 4.063, 5.769], [3.441, 2.34, 13.154], [4.868, 2.918, 8.103], [9.285, 6.987, 6.415], [3.149, 9.836, 8.972], [7.452, 4.638, 13.748], [9.59, 3.572, 8.741], [6.321, 9.27, 5.482], [2.759, 2.711, 14.524], [9.541, 9.507, 8.323], [9.842, 9.693, 11.447], [3.066, 2.214, 6.181], [10.38, 7.141, 10.498], [0.346, 6.641, 6.023], [5.177, 4.828, 19.263], [8.465, 4.978, 19.286], [10.065, 6.42, 19.724], [3.196, 1.348, 21.826], [6.666, 0.618, 19.708], [8.445, 10.439, 21.347], [4.796, 10.274, 19.239], [6.694, 8.034, 23.361], [1.381, 10.044, 15.978], [3.573, 3.684, 15.569], [8.529, 6.158, 17.486], [5.264, 9.681, 15.98], [10.195, 6.595, 21.837], [3.191, 5.221, 23.311], [8.449, 3.93, 22.934], [3.321, 9.187, 16.24], [4.947, 9.182, 22.931], [8.014, 8.651, 18.362], [1.447, 7.711, 21.545], [4.944, 2.466, 21.54], [4.946, 7.713, 21.543], [3.193, 10.472, 23.294], [5.13, 8.493, 18.134], [8.516, 10.408, 19.279], [0.628, 1.072, 12.949], [9.775, 3.521, 15.975], [6.172, 7.786, 15.793], [0.633, 6.392, 14.93], [10.194, 8.033, 23.36], [3.196, 6.594, 21.837], [1.309, 0.888, 17.614], [1.608, 4.851, 19.187], [4.999, 0.592, 17.414], [1.549, 3.659, 17.454], [6.694, 6.598, 21.834], [1.806, 5.031, 15.957], [10.199, 2.781, 23.354], [3.431, 3.851, 19.154], [8.446, 9.185, 22.932], [5.493, 5.582, 17.439], [8.45, 5.19, 21.354], [1.45, 2.465, 21.535], [1.441, 10.437, 21.347], [6.862, 3.789, 19.212], [6.698, 10.477, 23.303], [3.223, 1.059, 19.661], [4.951, 10.438, 21.348], [10.2, 5.223, 23.312], [1.423, 10.257, 19.285], [3.195, 2.778, 23.361], [6.702, 6.384, 19.681], [3.26, 6.349, 16.149], [4.941, 5.187, 21.355], [4.945, 3.93, 22.936], [9.69, 9.027, 16.367], [6.696, 5.224, 23.305], [3.068, 7.635, 17.801], [6.658, 7.238, 17.662], [10.001, 7.714, 18.1], [3.071, 9.074, 19.352], [8.444, 7.714, 21.543], [10.197, 1.346, 21.828], [6.695, 2.784, 23.357], [1.446, 9.181, 22.932], [6.695, 1.348, 21.829], [3.198, 8.031, 23.363], [10.195, 10.475, 23.302], [8.447, 2.465, 21.541], [10.209, 9.122, 19.499], [3.173, 6.361, 19.51], [1.448, 3.93, 22.933], [1.446, 5.186, 21.352], [6.68, 0.674, 13.462], [2.986, 10.669, 12.954], [3.318, 2.199, 17.536], [1.406, 3.635, 14.356], [5.058, 5.534, 14.965], [10.18, 1.154, 19.7], [4.501, 3.186, 11.656], [8.93, 5.477, 15.196], [1.312, 8.718, 17.625], [10.11, 3.869, 19.083], [1.198, 6.208, 17.698], [8.436, 2.149, 13.47], [4.029, 5.063, 12.748], [10.249, 2.327, 14.295], [8.707, 0.836, 17.472], [10.314, 2.444, 17.625], [2.357, 1.269, 15.218], [4.962, 10.668, 14.332]]}, "run_times": ["melt and quench of 2 cells with the learned potential PET-MAD, 64 runs (162 atoms): 2,606 to 8,072 s each on 4 vCPUs (AMD EPYC, Intel Xeon).", "r²SCAN relaxation, 128 runs (162 atoms): 84 to 991 s each on 16 vCPUs (AMD EPYC, Intel Xeon).", "HSE06 single point, 4 runs (162 atoms): 425 to 813 s each on 16 vCPUs (AMD EPYC, Intel Xeon)."]}